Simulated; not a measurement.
{"formula": "RbNa2AcCl6", "space_group": "R3", "property": "spin–orbit splittings at the band edges", "method": {"name": "r²SCAN with spin–orbit coupling", "program": "dft", "known_error": "In our tests on 11 semiconductors with no atom heavier than tellurium, r²SCAN's split-off energies were typically 5% under the measured ones (in Carrier and Wei, arXiv:cond-mat/0403409), while its gaps are usually too narrow, and its spin splittings have had only one test against measurement (Sakano et al., arXiv:1205.3005)."}, "notes": ["The bands, and so the gap, were made self-consistent with spin–orbit coupling, with no atom moved.", "Coordinates of k are in the reciprocal axes of the conventional cell.", "The remaining notes are on the crystal's structure and ground state.", "The gap of a halide in r²SCAN+rVV10 is typically 25 to 35% too narrow, by our tests."], "structure": {"cell": {"a": 7.338, "c": 18.928}, "sites": [["Rb", "3a", 0, 0, 0], ["Na", "3a", 0, 0, 0.2187], ["Na", "3a", 0, 0, 0.7277], ["Ac", "3a", 0, 0, 0.5219], ["Cl", "9b", 0.0381, 0.3417, 0.7991], ["Cl", "9b", 0.097, 0.7466, 0.295]], "relaxed_in": "r²SCAN+rVV10", "starting_structure": "a calculated one from the Alexandria database"}, "values": {"r²SCAN_gap_without_the_coupling_eV": 5.82, "r²SCAN_gap_with_the_coupling_eV": 5.81, "valence_top_at": "near k = (0.03, 0.4, 0.85)", "conduction_bottom_at": "near k = (0.01, 0.01, 0)", "valence_spin_splitting_meV": 11, "valence_spin_splitting_coefficient_α_eV_Å": 0.07, "conduction_spin_splitting_meV": 2, "conduction_spin_splitting_coefficient_α_eV_Å": 0.12}, "ground_state": {"method": "r²SCAN+rVV10", "program": "dft", "energy_above_hull_meV_per_atom": 88, "magnetic_order": "none"}, "notes_on_the_results": {"notes": ["Without the coupling, neither edge is a threefold level that lies clear of the other bands, so no split-off energy is given.", "Spins at the valence edge: the band's two branches lie 11 meV apart. The edge lies 0.104 Å⁻¹ from the zone-boundary point k = (0, 0.5, 1), where time reversal makes them meet, and 3.1 meV higher than the band there. Near that point they part by 2αk, with a linear coefficient α of 0.07 eV Å roughly along [1 3 0] and next to nothing across it. The spins keep mostly to one axis, roughly along [1 3 1]. Their component along it makes up 93% of their squared length, with each direction of k weighted by its splitting squared. The points that are equivalent to it, or nearly, have other axes, and over them all the share is 36%. Rashba's pattern makes up 32% of the spins' squared length, with the same weights.", "Spins at the conduction edge: the band's two branches lie 2.2 meV apart. The edge lies 0.009 Å⁻¹ from Γ, where time reversal makes them meet, and under 1 meV lower than the band there. Near Γ they part by 2αk, with a linear coefficient α of 0.12 eV Å across [0 0 1] and next to nothing along it. The spins circle round the point at right angles to k, in Rashba's pattern. Their component along any one axis makes up at most 50% of their squared length, with each direction of k weighted by its splitting squared. Rashba's pattern makes up 100% of the spins' squared length, with the same weights."]}, "run_times": {"this_property": ["r²SCAN single point, 2 runs (10 atoms): 14 s (3×3×3 k-mesh) and 39 s (5×5×5 k-mesh) on 4 vCPUs (Intel Xeon).", "r²SCAN single point with band energies, 2 runs (10 atoms, 3×3×3 k-mesh): 15 s (bands at 10 k-points) and 4.7 min (bands at 41 k-points) on 4 vCPUs (Intel Xeon).", "r²SCAN+SOC single point with band energies (10 atoms, 3×3×3 k-mesh, with a search for the band edges over many further k-points): 4.0 min on 16 vCPUs (Intel Xeon).", "Together these used 88 vCPU-minutes."]}}